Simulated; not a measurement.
{"material": "amorphous C₄₅Si₂₆H₂₂N₇ at 2.226 g/cm³", "nominal_atomic_percent": {"C": 45.0, "H": 22.0, "N": 7.0, "Si": 26.0}, "how_its_cells_were_made": "Learned potentials (NEPs) cooled 6 melts of about 117 atoms (starting temperature 3700 to 4000 K) at 8.1 to 35 K/ps, at the stated density. Of several coolings of each, the amorphous one of lowest energy was annealed by the learned potential PET-MAD. The amorphous ones were 6 from NEP89. VASP, in r²SCAN+rVV10 without spin, then relaxed each glass's atoms at 0 K. Springs hindered gas molecules from forming while it was hot. The density is an input. So fast a quench leaves far more dangling bonds than a real film has, and the composition may really crystallise or unmix.", "cell": "Number 4 of 6. One cell's values scatter about the glass's.", "atoms_in_the_cell": {"C": 52, "H": 25, "N": 9, "Si": 30}, "structure": {"method": "A learned potential's quench, last relaxed in r²SCAN+rVV10 by our DFT code.", "cubic_cell_side_angstrom": 10.648, "positions_angstrom": {"C": [[9.76, 9.14, 9.24], [7.19, 6.82, 0.12], [1.64, 0.75, 10.18], [7.52, 3.68, 4.13], [1.64, 3.71, 7.98], [4.3, 0.06, 7.71], [7.16, 0.62, 7.16], [3.45, 4.64, 1.05], [2.7, 4.13, 0.03], [6.23, 1.77, 5.16], [3.2, 5.91, 8.0], [9.15, 0.63, 2.49], [6.59, 7.69, 8.0], [6.53, 8.37, 6.68], [3.93, 7.1, 8.15], [8.05, 6.71, 9.73], [3.86, 1.45, 4.47], [6.03, 0.95, 6.27], [5.4, 6.88, 8.38], [8.03, 1.37, 1.8], [3.66, 10.08, 8.56], [6.83, 0.41, 1.7], [0.44, 7.88, 1.27], [0.76, 7.01, 3.52], [6.67, 9.94, 2.6], [1.21, 9.41, 3.09], [5.23, 2.97, 3.16], [7.85, 7.6, 8.57], [0.94, 1.75, 9.93], [5.01, 3.87, 8.67], [7.18, 3.81, 0.8], [5.54, 9.19, 2.86], [9.99, 1.82, 7.23], [7.56, 2.47, 5.13], [8.64, 5.8, 2.5], [8.39, 6.25, 5.48], [1.22, 8.22, 4.0], [0.95, 1.69, 4.2], [0.62, 9.14, 1.75], [0.51, 6.76, 2.14], [5.33, 5.53, 5.66], [7.95, 3.42, 8.56], [0.29, 6.48, 8.98], [2.4, 4.13, 3.67], [2.51, 5.19, 4.51], [10.58, 3.47, 1.62], [8.99, 8.49, 8.01], [3.61, 0.98, 5.73], [4.69, 0.7, 6.59], [5.15, 2.0, 4.27], [9.27, 3.62, 9.42], [5.68, 5.86, 2.64]], "H": [[6.81, 0.46, 8.19], [0.48, 10.01, 1.12], [1.27, 2.0, 5.2], [5.57, 8.87, 6.49], [9.02, 9.44, 9.99], [8.62, 5.83, 6.46], [10.26, 10.06, 8.91], [9.05, 7.11, 5.3], [1.87, 3.34, 6.97], [8.73, 9.7, 5.44], [8.96, 0.44, 3.55], [4.96, 1.6, 9.25], [8.74, 6.88, 2.64], [2.61, 0.73, 6.08], [3.17, 9.45, 5.48], [8.33, 1.79, 4.74], [0.08, 1.07, 4.35], [7.7, 4.37, 8.07], [10.09, 1.16, 2.4], [9.27, 10.3, 2.02], [7.59, 9.61, 3.11], [6.5, 7.67, 0.12], [5.5, 6.46, 9.38], [10.54, 1.13, 6.61], [0.6, 10.17, 3.59]], "N": [[2.03, 8.64, 9.8], [2.6, 2.1, 1.86], [3.54, 7.66, 1.58], [2.55, 10.04, 2.89], [10.37, 4.42, 4.42], [1.43, 8.52, 7.1], [4.15, 10.23, 0.64], [0.48, 6.17, 6.44], [5.68, 1.65, 9.96]], "Si": [[3.8, 6.52, 4.95], [5.54, 7.52, 3.61], [4.18, 6.19, 1.62], [10.6, 7.52, 7.42], [7.99, 9.58, 6.73], [8.88, 2.9, 0.61], [2.71, 8.5, 8.24], [3.58, 3.42, 2.46], [7.0, 2.88, 2.43], [0.62, 3.35, 3.43], [0.08, 2.78, 8.5], [3.24, 4.18, 8.93], [8.77, 4.99, 4.16], [0.78, 5.7, 4.83], [1.37, 5.54, 7.81], [5.53, 0.55, 0.55], [2.46, 1.08, 3.27], [3.89, 9.22, 2.09], [1.5, 2.85, 0.74], [6.67, 6.95, 5.46], [9.56, 5.51, 9.85], [6.39, 3.25, 9.68], [10.15, 5.36, 1.48], [2.27, 8.29, 5.53], [0.45, 7.96, 10.08], [5.0, 5.21, 7.47], [5.84, 4.57, 4.07], [2.85, 10.06, 10.21], [8.26, 2.19, 7.07], [7.14, 5.57, 1.48]]}}, "density": {"method": "It's an input.", "g_per_cm3": 2.23}, "pressure": {"method": "The static pressure at that density, in r²SCAN+rVV10 by our DFT code.", "known_error": "It was within 1.5 GPa of VASP's in 19 films. It depends on the quench, and isn't a prediction of a deposited film's stress.", "gpa": 1.3}, "thermal_conductivity": {"method": "Calculated by the harmonic theory of Allen and Feldman, in r²SCAN+rVV10 without spin, by our plane-wave PAW DFT code. That relaxed the cell's atoms again at its volume, to 0.003 eV/Å, and found its force constants by perturbation theory, at 500 eV and the k-point (¼, ¼, ¼). They were interpolated to 4×4×4 wavevectors. The long-ranged forces of the Born charges are left out in this cell, where the filled and empty levels at that k-point, which may be a defect's, lie within 0.5 eV, and the levels there are smeared by 0.05 eV. A mode's diffusivity sums its couplings to the others by the heat flux, and we gave that sum's delta function a Gaussian's standard deviation of 1.9 meV, which is four spacings of the lower half of the modes. The modes have Bose–Einstein statistics, and the structure is frozen at every temperature. Anharmonicity, the long free paths of sound waves, any electrons' heat and a film's interfaces are left out.", "known_error": "It failed its check, and can read far too low. For 17 films of silicon nitride, silicon and carbon at room temperature, it gave a median 0.7 of the measured value, and 0.4 to 1.0 for eight in ten. It told them apart no better than one constant does. Hydrogenated silicon came out at a third of the measured value, and a bulk diamond-like carbon at under a tenth. Three carbon films read 0.8 to 1.5 at room temperature, and 0.4 to 0.9 at 100 K.", "cautions": ["Some of these results are doubtful; see the notes after them."], "at_300_k_w_per_m_k": 0.935, "along_x_y_and_z_at_300_k_w_per_m_k": [1.02, 0.837, 0.948], "by_temperature_w_per_m_k": {"100 K": 0.397, "150 K": 0.607, "200 K": 0.757, "250 K": 0.861, "300 K": 0.935, "400 K": 1.03, "500 K": 1.08, "600 K": 1.11}, "notes_on_the_results": {"cautions": ["In this cell, halving or doubling the Gaussian changes the value at 100 K by 14%."]}}, "run_times": ["r²SCAN+rVV10 relaxation, perturbation theory and Allen–Feldman sums in our DFT code (116 atoms): 570 s on 16 vCPUs (AMD EPYC)."]}